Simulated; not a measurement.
{"fragment": "MoO2I2", "formula": "MoO2I2", "covered_by": "CH3*, 8 in the cell, or 7.1 a nm²", "face": "Mo(110)", "about": "Part of a network of reactions for the thermal atomic layer deposition of Mo on itself. The slab was cut from the crystal at rev-vdW-DF2's lattice (a = 3.149 Å), and is 6.7 Å thick, with its lowest 50% of atoms held. In rev-vdW-DF2's tests of this slab with Cl, CO and an adatom, a finer k-mesh than the energies' moved an energy of adsorption by up to 0.03 eV (1.5%), a wider cell (where the site was the same) by 0.02 eV (0.8%), and more held layers by 0.02 eV (0.9%), where the percentages are of those energies' mean size. ", "method": "Plane-wave PAW DFT in our DFT code. rev-vdW-DF2 made the structures and vibrations, from starts that learned potentials proposed, and r²SCAN+rVV10, optB88-vdW and RPBE are single points on those structures. optB88-vdW is close kin to rev-vdW-DF2, so their agreement shows little. RPBE has no dispersion, so it binds large fragments too weakly, to the slab and to each other. A star marks what is adsorbed. Energies are electronic, with no zero-point energy unless they say so. PET-MAD ran with D3 dispersion. The slab is Mo64, with its lowest 32 atoms held, in a cell of 1.12 nm² by 27.5 Å, with a dipole correction. Its k-mesh is 2×2 shifted for structures and 3×3 for energies, which are extrapolated from a Gaussian smearing of 0.2 eV. Each energy had a search for lower electronic states. rev-vdW-DF2's also tested for a magnet, and the other methods have spin only where it found one. In a bond or a structure the slab's atoms are marked (s) and the layer's (l), and z is from the slab's highest atom under the layer alone. Atoms count as bonded within 1.22 times the sum of their covalent radii plus 0.1 Å, and hollows of different stacking aren't told apart. Wavenumbers are with the slab held still, so by the reduced mass the stretch of a bond to one of its atoms is too low, by up to about half where that atom is much the lighter. The layer is held still too, so the stretch of a heavy atom's bond to one of its light atoms can be several times too low. The layer's copies are spectators, and whatever the equation names is added to them. Every structure has that same count, which stay whole on the slab but are arranged anew, and its energy is taken against the layer alone, as its own search arranged it, which needn't be the lowest way. What is added can squeeze the spectators into the rest of a small cell, which can cost more than on a wide face at this coverage. Only a metal atom that is added, bare or in a complex, may bond to spectators, and not if one of its ligands is their like. Any other bond to one counts as another species, and so as another step. Whether such a layer would form, or last at a process's temperature, isn't tested here.", "the_layer_alone_in_rev-vdW-DF2": {"copies_by_their_bonds": {"C to 2 Mo; H to 1 Mo": 3, "C to 3 Mo": 3, "C to 2 Mo": 2}}, "known_errors": ["Against 9 binding energies of H, O and small molecules on Ru, Rh and Ir, derived from measurements, the mean absolute error was 0.33 eV (29% of the mean size) in rev-vdW-DF2, 0.49 (43%) in r²SCAN+rVV10, 0.33 (29%) in optB88-vdW and 0.29 (25%) in RPBE. In rev-vdW-DF2, all of them were too strong. RPBE's error is mostly that of NH₃ and two alkanes, which it binds too weakly or not at all. In rev-vdW-DF2, 7 differences between them of over 0.2 eV (0.61 on average) were 25% off, and 100% had the right sign. So rev-vdW-DF2 missed our pass mark (0.2 eV and 25%, with differences under 50% off and 85% right in sign). Trends between faces are barely tested. No measured case had a halogen, a precursor or a large ligand, or was on Mo or a compound.", "In all 26 whole reactions that were checked against tabulated enthalpies (of metal halides, carbonyls and RuO₄), all four methods put the way from the gaseous precursor to the film too far uphill, by a mean 1.6 to 1.9 eV a molecule (47% to 57% of the mean size). Their spread doesn't show this error, and how it's shared among the steps is unknown.", "That check is of clean faces. Among spectators only two values were checked, water's binding among O on Ru and CO's barrier to burning among O on Rh (with 0.44 of a layer, against the measured 0.5), and the mean absolute error was 0.18 eV (20% of the mean size) in rev-vdW-DF2, 0.33 (37%) in r²SCAN+rVV10, 0.18 (21%) in optB88-vdW and 0.27 (30%) in RPBE. These are too few for a pass.", "A lower arrangement may exist. A fragment that is no step's reactant has seldom had such a start.", "Of 161 random states and tops on covered faces, a search twice as long from another seed found one lower by over 0.1 eV for 29 (18%), by 1.12 eV at most, and only a higher one for 25. It found one for 1 of the 2 that had none.", "In 14 random cases with no spin in the narrower cells, VASP's r²SCAN+rVV10 gave the saddles' heights over their two ends within 0.008 eV of this program's on average (1.0% of their mean size), and 0.04 eV at worst."], "search": "The learned potential PET-MAD relaxed 56 starts, and then 32 changes to the lowest. The starts brought the free molecule down onto the layer or into a hole in it, or took its poses from the clean face, so a lower form may lie behind a barrier. Another learned potential relaxed the lowest again. DFT relaxed 7 of the proposed structures. The given state is from one that was taken from the path of a step.", "reaction": "MoO2I2(g) → MoO2I2*", "its_energy_eV": {"covered": {"rev-vdW-DF2": -3.32, "r²SCAN+rVV10": -3.97, "optB88-vdW": -3.23, "RPBE": -0.52, "range": "3.45 eV, 125% of their mean size (0.74 eV without RPBE)", "signs": "agree"}, "clean": {"rev-vdW-DF2": -6.28, "r²SCAN+rVV10": -7.0, "optB88-vdW": -6.14, "RPBE": -4.01}}, "rise_from_the_clean_face_eV": {"rev-vdW-DF2": 2.96, "r²SCAN+rVV10": 3.04, "optB88-vdW": 2.91, "RPBE": 3.49, "range": "0.58 eV, 19% of their mean size (0.13 eV without RPBE)", "signs": "agree"}, "entrance": "PET-MAD pressed the molecule through the layer onto the slab and lifted it off in several ways, and DFT relaxed only the highest point of the lowest one or two, with the height of its centre held and springs that keep its bonds from stretching far, which can raise it. A point whose layer then moved by over 0.8 Å is passed over, so the easiest way in may be lower. It lay 4.6 Å from the slab, and at -0.58 eV against the free molecule in rev-vdW-DF2. So no clear barrier over the gas was seen, but the potential may hide one further in.", "in_rev-vdW-DF2": {"bonded": "Mo to 4 Mo; I to 2 Mo; O to 3 Mo (×2); Mo to a spectator's C", "bonded_on_the_clean_face": "Mo to 4 Mo; I to 4 Mo (×2); O to 3 Mo (×2)", "bonds_to_the_slab_Å": {"Mo1–Mo(s)": [2.57, 2.61, 2.71, 3.11], "I2–Mo(s)": [2.88, 2.92], "O4–Mo(s)": [2.05, 2.13, 2.19], "O5–Mo(s)": [2.04, 2.05, 2.23]}, "own_bonds_Å": {"Mo1–I2": 2.89, "Mo1–I3": 2.8, "Mo1–O4": 2.09, "Mo1–O5": 2.24}, "bader_charge_e": -2.02, "bader_charges_e": {"Mo1": 1.03, "I2": -0.37, "I3": -0.49, "O4": -1.09, "O5": -1.1}, "work_function_eV": {"the_layer_alone": 3.7, "with_it": 4.85}, "wavenumbers_cm-1": "35 44 65 90 105 110 186 208 240 327 333 449 473 510 533", "to_the_nearest_spectators_Å": ["Mo1–C(l) 2.17", "O5–H(l) 2.04", "O4–C(l) 2.73"], "structure_Å": "Mo1 0.00 0.00 1.81; I2 2.44 1.43 2.42; I3 0.17 -1.01 4.42; O4 -1.92 -0.55 1.18; O5 0.62 -2.05 1.13; Mo(s) 1.12 1.32 -0.14; Mo(s) 2.08 -1.33 -0.09; Mo(s) -1.61 1.31 0.07; Mo(s) -0.69 -1.32 -0.28; Mo(s) 3.81 1.25 -0.15; Mo(s) -3.47 -1.28 -0.08; Mo(s) 0.05 -3.97 0.17; C(l) -1.23 1.63 2.55; H(l) -0.63 -3.04 2.40; C(l) -4.58 -0.61 1.78"}, "doubts": ["Some of these results are doubtful; see the notes after them."], "notes_on_the_results": {"doubts": ["On PET-MAD 109 of 112 starts of MoO2I2* on the clean face broke up, so it may split as it lands. Its state is only the lowest that stayed whole."]}, "run_times": ["a search for a fragment's layers with the learned potential PET-MAD (128 atoms): 2,259 s on 16 vCPUs (AMD EPYC).", "anneals by molecular dynamics, and relaxations with a learned potential, and not DFT (96 atoms): 105 s on one shared H100.", "relaxations with a learned potential, and not DFT, 2 runs (96 to 101 atoms): 1 s each on one shared H100.", "rev-vdW-DF2 relaxation of a slab in our DFT code, 12 runs (96 to 101 atoms): 73 to 424 s each on 16 vCPUs (AMD EPYC, Intel Xeon).", "rev-vdW-DF2 single point on a slab in our DFT code, with a search for lower electronic states, 4 runs (96 to 101 atoms): 129 to 403 s each on 16 vCPUs (AMD EPYC, Intel Xeon).", "a search for a fragment's poses with the learned potential PET-MAD (69 atoms): 658 s on 16 vCPUs (AMD EPYC).", "a search for a fragment's poses among spectators with the learned potential PET-MAD (101 atoms): 848 s on 16 vCPUs (Intel Xeon).", "r²SCAN+rVV10 single point on a slab in our DFT code, with a search for lower electronic states, 2 runs (96 to 101 atoms): 235 to 362 s each on 16 vCPUs (AMD EPYC, Intel Xeon).", "optB88-vdW single point on a slab in our DFT code, with a search for lower electronic states, 2 runs (96 to 101 atoms): 65 to 112 s each on 16 vCPUs (AMD EPYC, Intel Xeon).", "RPBE single point on a slab in our DFT code, with a search for lower electronic states, 2 runs (96 to 101 atoms): 64 to 137 s each on 16 vCPUs (Intel Xeon).", "rev-vdW-DF2 force constants of an adsorbate by finite differences in our DFT code (101 atoms): 979 s on 16 vCPUs (Intel Xeon).", "rev-vdW-DF2 relaxation with a molecule's height held in our DFT code, with the learned potential PET-MAD choosing the steps, 2 runs (101 atoms): 348 to 363 s each on 16 vCPUs (AMD EPYC).", "rev-vdW-DF2 single point on a slab in our DFT code, with a search for lower electronic states (101 atoms): 301 s on 32 vCPUs (AMD EPYC).", "r²SCAN+rVV10 single point on a slab in our DFT code, with a search for lower electronic states (101 atoms): 278 s on 32 vCPUs (AMD EPYC).", "optB88-vdW single point on a slab in our DFT code, with a search for lower electronic states (101 atoms): 619 s on 32 vCPUs (Intel Xeon).", "RPBE single point on a slab in our DFT code, with a search for lower electronic states (101 atoms): 466 s on 32 vCPUs (Intel Xeon)."]}